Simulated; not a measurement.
{"formula": "Bi2MnSe4", "space_group": "C2/m", "property": "Bader charges", "method": {"name": "r²SCAN+rVV10, with Bader's analysis of the density", "program": "our DFT code", "known_error": "In our tests on over 100 crystals, our DFT code's and VASP's mean charges of an element differed by 0.01 e in the median, and by about 0.3 e at most, in perchlorates, where our DFT code's match a calculation with all the electrons."}, "notes": ["Sites are numbered by element in the order of the structure's list, and are given only where an element's atoms differ by 0.05 e or more.", "A Bader charge is not an oxidation state: in a salt it's usually smaller, and in an alloy it also counts how the atoms share the space.", "Our own script averages the atoms' charges, and gives any maximum of the density on a bond between two like atoms of a non-metal or metalloid to those atoms.", "The values leave out spin–orbit coupling.", "The remaining notes are on the crystal's structure and ground state.", "Without spin–orbit coupling, the gap in r²SCAN+rVV10 of a compound of Pb, Bi or Po can be far wider than the real one, as it is in PbTe and Bi₂Te₃.", "With spin–orbit coupling a gap in r²SCAN+rVV10 is usually too narrow, so it needn't be nearer the real one than the gap without.", "r²SCAN+rVV10 can choose the wrong magnetic order, or give one to a crystal that really has none."], "caution": "The crystal's structure or ground state is in some doubt; see the notes after the results.", "values": {"mean_charges_e": {"Bi": 1.14, "Mn": 1.18, "Se": -0.86}, "charges_of_unlike_sites_e": {"Se1": -0.82, "Se2": -0.85, "Se3": -0.87, "Se4": -0.92}, "mean_basin_volumes_Å3": {"Bi": 24.4, "Mn": 12.7, "Se": 30.8}}, "structure": {"cell": {"a": 13.222, "b": 4.057, "c": 15.273, "beta": 115.55}, "sites": [["Bi", "4i", 0.2201, 0, 0.3714], ["Bi", "4i", 0.3518, 0, 0.1397], ["Mn", "2a", 0, 0, 0], ["Mn", "2c", 0, 0, 0.5], ["Se", "4i", 0.0143, 0, 0.1747], ["Se", "4i", 0.1663, 0, 0.6797], ["Se", "4i", 0.3425, 0, 0.9561], ["Se", "4i", 0.4015, 0, 0.557]], "relaxed_in": "r²SCAN+rVV10", "starting_structure": "a calculated one from the Materials Project"}, "ground_state": {"method": "r²SCAN+rVV10", "program": "our DFT code", "energy_above_hull_meV_per_atom": 1, "magnetic_order": "antiferromagnetic"}, "notes_on_the_results": {"notes": ["The remaining notes are on the crystal's structure and ground state.", "The ground state's band edges weren't searched for again with spin–orbit coupling, so its gap with that may be too wide."]}, "run_times": {"this_property": ["Our DFT code, r²SCAN+rVV10 single point with Bader charges (28 atoms, 72 k-points, spin-polarised): 2.5 min on 16 vCPUs (AMD EPYC)."]}}